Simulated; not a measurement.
{"formula": "Hf6Rh7Al16", "space_group": "Fm-3m", "property": "surface energy and work function", "of": {"face": "(1 1 0)", "terminations": ["2 Al, with 2 Hf at 0.11 Å beneath it as cut", "Hf2Rh3Al8, with 2 Al at 1.50 Å beneath it as cut"]}, "method": {"name": "r²SCAN on a slab", "program": "dft", "known_error": "In our r²SCAN tests, work functions were 0.2 eV too low on average and up to 0.7 (37 faces of 16 crystals), and five elements' mean surface energies within 21% of measurement; compounds' are untested."}, "notes": ["The surface stress is rough: in our test on one face of a metal, it went from 0.8 to 1.9 N/m with the mesh and the thickness.", "The cut breaks 17.1 Al–Al (2.76 to 3.00 Å), 13.3 Rh–Al (2.49 to 2.69 Å), 11.4 Hf–Al (2.83 to 3.14 Å), 7.6 Hf–Rh (3.15 Å) and 5.7 Hf–Hf (3.22 Å) bonds per nm², for the two new faces together.", "The slab's two sides differ, so its energy and stress are their means, and any pair of numbers is in the order of the terminations.", "The slab is bare and stoichiometric. A learned potential (PET-OMat) chose its cut and starting positions, from which r²SCAN relaxed it, with its middle held. A reconstruction may have been missed, and no other thickness was tried.", "The values leave out spin–orbit coupling."], "structure": {"cell": {"a": 12.216}, "sites": [["Hf", "24e", 0.3137, 0, 0], ["Rh", "4a", 0, 0, 0], ["Rh", "24d", 0, 0.25, 0.25], ["Al", "32f", 0.1195, 0.1195, 0.1195], ["Al", "32f", 0.3369, 0.3369, 0.3369]], "relaxed_in": "r²SCAN", "starting_structure": "a calculated one from the Materials Project", "slab": {"atoms": 87, "thickness_A": 13.0, "surface_cell": {"a": 8.64, "b": 12.22, "gamma": 90.0}}}, "values": {"mean_surface_energy_J_per_m2": 1.95, "work_function_eV": [4.35, 4.54], "mean_tensile_surface_stress_averaged_over_directions_N_per_m": 2.2, "outer_atoms_move_out_from_slab_middle_A": [{"Al": 0.06}, {"Hf": -0.13, "Rh": -0.14, "Al": {"least": -0.05, "greatest": 0.16}}]}, "ground_state": {"method": "r²SCAN", "program": "dft", "energy_above_hull_meV_per_atom": 0, "magnetic_order": "none"}, "notes_on_the_results": {"notes": ["Another cut of this face gives 2.04 J/m², as the mean of its two sides."]}, "run_times": {"this_property": ["The learned potential PET-OMat, first guess at the structure, which DFT may not use (29 atoms): 10 s on 4 vCPUs (AMD EPYC).", "The learned potential PET-OMat, screening and relaxations of candidate slabs, 4 runs: from 67 s (at most 112 atoms, 1 face) to 2.1 min (at most 179 atoms, 3 faces) on 16 vCPUs, summing to 5.6 min.", "r²SCAN relaxation in a fixed cell, 4 runs (cell with vacuum): from 53 s (58 atoms, 25 k-points, 6 steps) to 4.0 min (87 atoms, 15 k-points, 7 steps) on 16 vCPUs (AMD EPYC), summing to 8.4 min.", "r²SCAN single point, 7 runs: from 59 s (58 atoms, 49 k-points, cell with vacuum) to 3.3 min (87 atoms, 35 k-points, cell with vacuum) on 16 vCPUs (AMD EPYC), summing to 12 min.", "Together these used 7.1 vCPU-hours.", "These runs were for 4 cuts of its faces together."]}}